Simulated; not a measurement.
{"formula": "Ag2Hg2US6", "space_group": "C2/m", "property": "effective masses", "method": {"name": "r²SCAN+rVV10 without spin–orbit coupling or phonons, as the bare bands' conductivity masses, averaged over each edge's carriers at 300 K", "program": "The DFT code and BoltzTraP2 26.3.1"}, "notes": ["A carrier's mass is the harmonic mean over directions.", "The distance to the next band is the least at one k-point, among the states within 0.1 eV of the edge.", "A density-of-states mass gives the effective density of states at 300 K, and can lie under the conductivity mass where a band isn't parabolic.", "Values are capped at 50 mₑ. A heavier mass is only rough, and the interpolation's noise can make it far too light.", "In reality an actinide's 5f bands are much changed by spin–orbit coupling and by correlation, which are left out, so the figures for any edge that is made of them are only a rough guide.", "Coordinates of k are in the reciprocal axes of the conventional cell.", "The remaining notes are on the crystal's structure and ground state.", "r²SCAN+rVV10 puts Cu's and Ag's filled d levels too high, so such a compound's gap is typically 0.6 to 1.1 eV too narrow, and can close.", "With spin–orbit coupling a gap in r²SCAN+rVV10 is usually too narrow, so it needn't be nearer the real one than the gap without."], "caution": "Some of these results are doubtful; see the notes after them.", "structure": {"cell": {"a": 6.947, "b": 11.141, "c": 6.749, "beta": 102.51}, "sites": [["Ag", "4g", 0, 0.3183, 0], ["Hg", "4h", 0, 0.1564, 0.5], ["U", "2a", 0, 0, 0], ["S", "4i", 0.2817, 0, 0.8254], ["S", "8j", 0.1973, 0.1628, 0.2517]], "relaxed_in": "r²SCAN+rVV10", "starting_structure": "a calculated one from the Alexandria database"}, "values": {"electron_mass_mₑ": "over 50", "electron_masses_by_direction_mₑ": {"at 12° from c": 39, "along b": "over 50", "at 12° from the normal to the bc plane": "over 50"}, "electron_density_of_states_mass_mₑ": 22, "effective_density_of_conduction_states_at_300_K_per_cm3": 2.7e+21, "conduction_bottom_at": "near k = (0.24, 0.99, −0.35)", "distance_to_the_next_conduction_band_eV": 0.07, "hole_mass_mₑ": 0.87, "hole_masses_by_direction_mₑ": {"along b": 0.39, "at 3° from the normal to the bc plane": 1.5, "at 3° from c": 5.2}, "hole_density_of_states_mass_mₑ": 1.3, "effective_density_of_valence_states_at_300_K_per_cm3": 3.8e+19, "valence_top_at": "zone-boundary point k = (0, 1, 0)", "distance_to_the_next_valence_band_eV": 0.67}, "ground_state": {"method": "r²SCAN+rVV10", "program": "dft", "energy_above_hull_meV_per_atom": 93, "magnetic_order": "none"}, "notes_on_the_results": {"notes": ["Electrons, whose edge lies at a point near k = (0.24, 0.99, −0.35): 39.2 mₑ at 12° from c, 89 along b and 200 at 12° from the normal to the bc plane, with a harmonic mean of 72. Their density-of-states mass, with all bands and valleys, is 22.4 mₑ. At the edge's own wavevector, the next band lies 0.34 eV higher. Among the states within 0.1 eV of the edge, that vertical distance falls to about 0.07 eV.", "HSE06 puts the conduction bottom at zone-boundary point k = (0, 1, 0), so the electrons' masses may differ from these.", "The gap of these bands, 0.18 eV, is well under HSE06's with spin–orbit coupling, 0.95, so their edges may be other states than the real ones, or have other shapes.", "The remaining notes are on the crystal's structure and ground state.", "The crystal's relaxation moved far from the starting structure.", "Spin–orbit coupling takes the ground state's density of states at the Fermi level from 0.00 to 0.39 per eV per atom."], "on_the_method": {"known_error": "We have no test on bands as narrow as its electrons', whose masses depend strongly on the functional, and whose real carriers often hop as small polarons."}}, "run_times": {"this_property": ["r²SCAN+rVV10 single point with band energies, 5 runs (11 atoms, 96 k-points): from 12 s (bands at 292 k-points) to 28 s (bands at 320 k-points) on 16 vCPUs (Intel Xeon), summing to 1.8 min.", "r²SCAN+rVV10 single point with band energies (11 atoms, 96 k-points, bands at 1 k-point): 34 s on 4 vCPUs (Intel Xeon).", "BoltzTraP2, band interpolation and Boltzmann transport (11 atoms, 5 bands, 583 irreducible k-points): 8 s on 4 vCPUs (AMD EPYC).", "Together these used 32 vCPU-minutes."]}}